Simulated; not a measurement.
{"formula": "ZrNi2P2", "space_group": "I4/mmm", "property": "phonon-limited electrical resistivity", "method": {"name": "An attempt at harmonic phonons and their coupling to the electrons by linear response in r²SCAN, without spin–orbit coupling, and then at the Boltzmann equation, whose result our own script scales to the converged plasma energy", "program": "dft"}, "notes": ["The DFT code relaxed the crystal again in r²SCAN, where its volume is the same. Linear response gave its harmonic phonons and their coupling to the electrons, on a mesh that stands for a supercell 11 Å wide. The electrons' smearing of 0.4 eV, with which the phonons were calculated, can hide a weak charge-density wave. For the sums over the Fermi surface, the phonons and their coupling were interpolated onto a much denser mesh.", "The remaining notes are on the crystal's structure and ground state.", "A real form can lie above another if it is made at high pressure or temperature. DFT can also misrank two forms, as r²SCAN puts rutile above anatase, and hcp Co above bcc."], "caution": "Some of these results are doubtful; see the notes after them.", "structure": {"cell": {"a": 3.695, "c": 9.447}, "sites": [["Zr", "2a", 0, 0, 0], ["Ni", "4d", 0, 0.5, 0.25], ["P", "4e", 0, 0, 0.3813]], "relaxed_in": "r²SCAN", "starting_structure": "a calculated one from the Materials Project"}, "values": {"resistivity_300K_microohm_cm": null}, "ground_state": {"method": "r²SCAN", "program": "dft", "energy_above_hull_meV_per_atom": 101, "magnetic_order": "none"}, "notes_on_the_results": {"notes": ["No value is given. Its Fermi surface has features that are too fine for the mesh. There were 3 runs, in which the phonons' mesh, the k-points and the Fermi surface's mesh stood for supercells of the following widths. At 11, 33 and 81 Å, the Fermi surface wasn't well resolved, and λ was 0.89. At 11, 33 and 111 Å, the same happened. At 11, 33 and 148 Å, the same happened. No larger mesh was tried, by our limits on a calculation's memory and time.", "The run's numbers follow all the same. They may be far off.", "By the Boltzmann equation, phonons give a perfect crystal 41.6 μΩ cm at 300 K, as the inverse of its mean conductivity. It is 41.6 in the plane of a and b, and 41.8 along c.", "Carriers, in r²SCAN: a plasma energy of 3.88 eV, 0.36 states per eV per atom at the Fermi level, and a root mean square speed of 0.45 × 10⁶ m/s. The plasma energy is a root mean square over directions. It is 3.92 in the plane of a and b, and 3.79 along c.", "Scattering: λ = 0.89, and λ_tr = 0.82 with each collision counted by how much it turns the current. Half of λ_tr comes from phonons under 12.5 meV. The lifetime, by Drude's formula, is 7.81 fs.", "In μΩ cm, the resistivity is 1207 λ_tr over the square of the plasma energy in eV, times 0.95 for how fully 300 K excites the phonons, and times 0.66 for the rest: the current favours the states that scatter least, and the bands change within kT of the Fermi level. With only the temperature and the phonons' excitation changed, as in Ziman's formula, it rises by 0.362% per K at 300 K, and falls to 7.33 μΩ cm at 77 K, where that formula errs high. Half of the resistivity at 77 K comes from phonons under 10.8 meV.", "The mean free path, weighted by the current, is 5.74 nm. A square wire 8 nm wide along a, the best of three directions at right angles, would have 66.5 μΩ cm, if its walls scatter every electron diffusely. Wires in other directions may differ: in our two tests on cubic metals, they gave up to 7% more in NiAl, and about twice as much in ReO₃.", "By Drude's formula, the resistivity is scaled from the plasma energy on the Fermi surface's mesh to the converged one. The mean free path isn't scaled, and its change with the mesh isn't given. With an eighth of the points on the mesh for the Fermi surface, the resistivity comes out within 1%, and the wire's differs by under 1%. The density of states on the mesh for the Fermi surface is 13% above the converged one, so λ is probably about as much too high. The figure that is given for the states at the Fermi level is the converged one, and not the mesh's. These numbers are from the run at 11, 33 and 148 Å. The phonons were calculated directly at none of the wavevectors that would double the primitive cell, so an instability there could be missed.", "The remaining notes are on the crystal's structure and ground state.", "Another structure of this formula, one from Alexandria in space group P-3m1, lies 92 meV per atom below the crystal."], "on_the_method": {"known_error": "In our tests it gave 0.35 to 1.6 times the measured resistivities of 37 compounds, and typically 0.85 times. Those runs had passed the checks that this one failed."}}, "run_times": {"this_property": ["r²SCAN single point, 2 runs (5 atoms): 6 s (147 k-points) and 8 s (1,600 k-points) on 4 vCPUs (AMD EPYC).", "r²SCAN relaxation (5 atoms, 576 k-points, 2 steps): 8 s on 4 vCPUs (Intel Xeon).", "r²SCAN DFPT electron–phonon coupling with its ground state, Boltzmann resistivity and Eliashberg equations, 3 runs (5 atoms, 9×9×9 k-mesh, 3×3×3 q-mesh): from 19 min (30×30×30 fine k- and q-mesh) to 28 min (40×40×40 fine k- and q-mesh) on 60 vCPUs (Intel Xeon), summing to 69 min.", "Together these used 69 vCPU-hours."]}}